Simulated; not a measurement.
{"material": "amorphous Ti₀.₈Si₀.₂O₁.₇₁N₀.₁₉ on GaN", "family": "amorphous insulators on GaN and silicon carbide", "design": {"channel": "GaN", "host": "Ti", "guest": "Si", "share": 0.2, "nitrogen": 0.1}, "what": "one periodic stack of amorphous Ti₀.₈Si₀.₂O₁.₇₁N₀.₁₉ and GaN(0001), with two interfaces", "formula": "Ga120Ti31H18N128O75Si8", "method": "Quenched from the melt with the learned potential PET-MAD, and partly relaxed in r²SCAN with the channel's inner planes held. The barriers use this stack's line-up, HSE06 edges for the channel, and dielectric-dependent PBE0 edges for the vibrating glass. The channel is two mirrored halves, whose backs are capped with hydrogen and face each other across a gap.", "check_against_measurements": {"summary": "Barriers for holes were compared with 18 photoemission values from three groups, mostly of simple oxides on GaN. A change of insulator within one group's values was 0.63 eV off, against 1.03 eV for predicting no change, but among the metal oxides alone it was hardly better than predicting no change. Barriers for electrons failed the same check (1.6 eV off, no better than no change), and oxynitrides, the interface's own dipole and the other properties are unchecked.", "properties": {"barrier for holes": {"bar": "missed, with an error in a change of 0.63 eV, where 0.5 was allowed and predicting no change gives 1.03", "least_change_taken_as_resolved": "0.65 eV"}}, "failed": {"barrier for electrons": "an error in a change of 1.63 eV, against a bar of 0.50 and 1.60 for predicting no change"}}, "caveats": ["The hybrid's gaps of these glasses can miss those of real films by about 2 eV either way. Silica's is 9.9 eV against a measured 8.9 (Afanas'ev and Stesmans, 2000), and MgO's barriers on GaN are 2.3 eV for holes and 0.1 for electrons, against a measured 1.2 and 2.8 (Supardan and colleagues, 2019)."], "caution": "Some of these results are doubtful; see the notes after them.", "against_photoemission": "This very pair wasn't compared. In the check's TiO₂ on GaN, the insulator's conduction edge over the channel's valence edge is 0.53 eV above one group's measured value, and the barrier for holes is 0.34 eV above one group's measured value. Nitrogen moves the valence edge, and this design may miss by another amount.", "quench_ps": 13.8, "barriers_ev": {"electrons": 1.483, "holes": 0.026}, "r2scan_gap_at_one_k_point_ev": 1.391, "largest_force_left_ev_angstrom": 0.061, "structure_from_learned_potential": {"lattice_angstrom": [[9.567, 5.524, 0.0], [-9.567, 5.524, 0.0], [0.0, 0.0, 46.494]], "sites_fractional": [["Ga", 0.0103, 0.5103, 0.6047], ["Ga", 0.1623, 0.8348, 0.6059], ["Ga", 0.0022, 0.0097, 0.5962], ["Ga", 0.1649, 0.3345, 0.6048], ["Ga", 0.3349, 0.6796, 0.6037], ["Ga", 0.332, 0.167, 0.6029], ["Ga", 0.4976, 0.4984, 0.603], ["Ga", 0.6619, 0.8369, 0.6061], ["Ga", 0.5046, 0.0106, 0.6025], ["Ga", 0.668, 0.3376, 0.6037], ["Ga", 0.8356, 0.6748, 0.6013], ["Ga", 0.8349, 0.1745, 0.6016], ["N", 0.1681, 0.6748, 0.5887], ["N", 0.3297, 0.9984, 0.5904], ["N", 0.1685, 0.1736, 0.5875], ["N", 0.3325, 0.5071, 0.5914], ["N", 0.5039, 0.8411, 0.5894], ["N", 0.4997, 0.3323, 0.5891], ["N", 0.6668, 0.6713, 0.5911], ["N", 0.8303, 0.0013, 0.5904], ["N", 0.6698, 0.1746, 0.5877], ["N", 0.8397, 0.5095, 0.5913], ["N", 0.9999, 0.8406, 0.5894], ["N", 0.003, 0.3414, 0.5896], ["Ga", 0.1669, 0.6676, 0.5476], ["Ga", 0.3326, 0.999, 0.5482], ["Ga", 0.1688, 0.1695, 0.5462], ["Ga", 0.3326, 0.5012, 0.5485], ["Ga", 0.5002, 0.8341, 0.5478], ["Ga", 0.5002, 0.3326, 0.5475], ["Ga", 0.6661, 0.6674, 0.5479], ["Ga", 0.8306, 0.9996, 0.5472], ["Ga", 0.6665, 0.1676, 0.5469], ["Ga", 0.8346, 0.5002, 0.548], ["Ga", 0.0012, 0.8331, 0.5466], ["Ga", 0.0012, 0.3351, 0.5478], ["N", 0.0, 0.5, 0.5338], ["N", 0.1667, 0.8333, 0.5338], ["N", 0.0, 0.0, 0.5338], ["N", 0.1667, 0.3333, 0.5338], ["N", 0.3333, 0.6667, 0.5338], ["N", 0.3333, 0.1667, 0.5338], ["N", 0.5, 0.5, 0.5338], ["N", 0.6667, 0.8333, 0.5338], ["N", 0.5, 0.0, 0.5338], ["N", 0.6667, 0.3333, 0.5338], ["N", 0.8333, 0.6667, 0.5338], ["N", 0.8333, 0.1667, 0.5338], ["Ga", 0.0, 0.5, 0.4918], ["Ga", 0.1667, 0.8333, 0.4918], ["Ga", 0.0, 0.0, 0.4918], ["Ga", 0.1667, 0.3333, 0.4918], ["Ga", 0.3333, 0.6667, 0.4918], ["Ga", 0.3333, 0.1667, 0.4918], ["Ga", 0.5, 0.5, 0.4918], ["Ga", 0.6667, 0.8333, 0.4918], ["Ga", 0.5, 0.0, 0.4918], ["Ga", 0.6667, 0.3333, 0.4918], ["Ga", 0.8333, 0.6667, 0.4918], ["Ga", 0.8333, 0.1667, 0.4918], ["N", 0.1667, 0.6667, 0.478], ["N", 0.3333, 1.0, 0.478], ["N", 0.1667, 0.1667, 0.478], ["N", 0.3333, 0.5, 0.478], ["N", 0.5, 0.8333, 0.478], ["N", 0.5, 0.3333, 0.478], ["N", 0.6667, 0.6667, 0.478], ["N", 0.8333, 1.0, 0.478], ["N", 0.6667, 0.1667, 0.478], ["N", 0.8333, 0.5, 0.478], ["N", 0.0, 0.8333, 0.478], ["N", 1.0, 0.3333, 0.478], ["Ga", 0.1667, 0.6667, 0.4359], ["Ga", 0.3333, 1.0, 0.4359], ["Ga", 0.1667, 0.1667, 0.4359], ["Ga", 0.3333, 0.5, 0.4359], ["Ga", 0.5, 0.8333, 0.4359], ["Ga", 0.5, 0.3333, 0.4359], ["Ga", 0.6667, 0.6667, 0.4359], ["Ga", 0.8333, 1.0, 0.4359], ["Ga", 0.6667, 0.1667, 0.4359], ["Ga", 0.8333, 0.5, 0.4359], ["Ga", 0.0, 0.8333, 0.4359], ["Ga", 1.0, 0.3333, 0.4359], ["N", 0.0, 0.5, 0.4221], ["N", 0.1667, 0.8333, 0.4221], ["N", 0.0, 0.0, 0.4221], ["N", 0.1667, 0.3333, 0.4221], ["N", 0.3333, 0.6667, 0.4221], ["N", 0.3333, 0.1667, 0.4221], ["N", 0.5, 0.5, 0.4221], ["N", 0.6667, 0.8333, 0.4221], ["N", 0.5, 0.0, 0.4221], ["N", 0.6667, 0.3333, 0.4221], ["N", 0.8333, 0.6667, 0.4221], ["N", 0.8333, 0.1667, 0.4221], ["Ga", 0.0, 0.5, 0.38], ["Ga", 0.1667, 0.8333, 0.38], ["Ga", 0.0, 0.0, 0.38], ["Ga", 0.1667, 0.3333, 0.38], ["Ga", 0.3333, 0.6667, 0.38], ["Ga", 0.3333, 0.1667, 0.38], ["Ga", 0.5, 0.5, 0.38], ["Ga", 0.6667, 0.8333, 0.38], ["Ga", 0.5, 0.0, 0.38], ["Ga", 0.6667, 0.3333, 0.38], ["Ga", 0.8333, 0.6667, 0.38], ["Ga", 0.8333, 0.1667, 0.38], ["N", 0.1667, 0.6667, 0.3663], ["N", 0.3333, 1.0, 0.3663], ["N", 0.1667, 0.1667, 0.3663], ["N", 0.3333, 0.5, 0.3663], ["N", 0.5, 0.8333, 0.3663], ["N", 0.5, 0.3333, 0.3663], ["N", 0.6667, 0.6667, 0.3663], ["N", 0.8333, 1.0, 0.3663], ["N", 0.6667, 0.1667, 0.3663], ["N", 0.8333, 0.5, 0.3663], ["N", 0.0, 0.8333, 0.3663], ["N", 1.0, 0.3333, 0.3663], ["H", 0.3333, 1.0, 0.3443], ["H", 0.1667, 0.1667, 0.3443], ["H", 0.3333, 0.5, 0.3443], ["H", 0.5, 0.8333, 0.3443], ["H", 0.6667, 0.6667, 0.3443], ["H", 0.6667, 0.1667, 0.3443], ["H", 0.8333, 0.5, 0.3443], ["H", 0.0, 0.8333, 0.3443], ["H", 1.0, 0.3333, 0.3443], ["Ga", 0.9957, 0.4997, 0.0011], ["Ga", 0.1627, 0.8329, 0.0011], ["Ga", 0.9934, 0.99, 0.9976], ["Ga", 0.1666, 0.3357, 0.9987], ["Ga", 0.3293, 0.6706, 0.0007], ["Ga", 0.3292, 0.1645, 0.0001], ["Ga", 0.4992, 0.5007, 0.0072], ["Ga", 0.658, 0.8287, 0.0001], ["Ga", 0.4936, 0.9992, 0.998], ["Ga", 0.6648, 0.3342, 0.9983], ["Ga", 0.8326, 0.6636, 0.0001], ["Ga", 0.8299, 0.166, 0.0064], ["N", 0.1603, 0.6643, 0.0149], ["N", 0.3299, 0.0007, 0.0147], ["N", 0.159, 0.164, 0.0115], ["N", 0.3326, 0.5027, 0.0141], ["N", 0.4964, 0.8361, 0.0141], ["N", 0.4985, 0.3329, 0.0143], ["N", 0.6677, 0.6671, 0.0145], ["N", 0.8283, 0.9966, 0.0126], ["N", 0.6625, 0.1661, 0.0132], ["N", 0.8276, 0.4958, 0.0146], ["N", 0.9953, 0.8298, 0.0146], ["N", 0.9989, 0.332, 0.0139], ["Ga", 0.1657, 0.6669, 0.0563], ["Ga", 0.333, 0.9997, 0.0559], ["Ga", 0.1654, 0.1658, 0.0548], ["Ga", 0.332, 0.5007, 0.0566], ["Ga", 0.4993, 0.8343, 0.0557], ["Ga", 0.5002, 0.3317, 0.0566], ["Ga", 0.6688, 0.668, 0.0567], ["Ga", 0.8333, 0.9982, 0.056], ["Ga", 0.6641, 0.1663, 0.056], ["Ga", 0.8324, 0.4995, 0.056], ["Ga", 0.9999, 0.8329, 0.056], ["Ga", 0.0013, 0.3347, 0.0565], ["N", 0.0, 0.5, 0.0696], ["N", 0.1667, 0.8333, 0.0696], ["N", 0.0, 0.0, 0.0696], ["N", 0.1667, 0.3333, 0.0696], ["N", 0.3333, 0.6667, 0.0696], ["N", 0.3333, 0.1667, 0.0696], ["N", 0.5, 0.5, 0.0696], ["N", 0.6667, 0.8333, 0.0696], ["N", 0.5, 0.0, 0.0696], ["N", 0.6667, 0.3333, 0.0696], ["N", 0.8333, 0.6667, 0.0696], ["N", 0.8333, 0.1667, 0.0696], ["Ga", 0.0, 0.5, 0.1117], ["Ga", 0.1667, 0.8333, 0.1117], ["Ga", 0.0, 0.0, 0.1117], ["Ga", 0.1667, 0.3333, 0.1117], ["Ga", 0.3333, 0.6667, 0.1117], ["Ga", 0.3333, 0.1667, 0.1117], ["Ga", 0.5, 0.5, 0.1117], ["Ga", 0.6667, 0.8333, 0.1117], ["Ga", 0.5, 0.0, 0.1117], ["Ga", 0.6667, 0.3333, 0.1117], ["Ga", 0.8333, 0.6667, 0.1117], ["Ga", 0.8333, 0.1667, 0.1117], ["N", 0.1667, 0.6667, 0.1255], ["N", 0.3333, 1.0, 0.1255], ["N", 0.1667, 0.1667, 0.1255], ["N", 0.3333, 0.5, 0.1255], ["N", 0.5, 0.8333, 0.1255], ["N", 0.5, 0.3333, 0.1255], ["N", 0.6667, 0.6667, 0.1255], ["N", 0.8333, 1.0, 0.1255], ["N", 0.6667, 0.1667, 0.1255], ["N", 0.8333, 0.5, 0.1255], ["N", 0.0, 0.8333, 0.1255], ["N", 1.0, 0.3333, 0.1255], ["Ga", 0.1667, 0.6667, 0.1676], ["Ga", 0.3333, 1.0, 0.1676], ["Ga", 0.1667, 0.1667, 0.1676], ["Ga", 0.3333, 0.5, 0.1676], ["Ga", 0.5, 0.8333, 0.1676], ["Ga", 0.5, 0.3333, 0.1676], ["Ga", 0.6667, 0.6667, 0.1676], ["Ga", 0.8333, 1.0, 0.1676], ["Ga", 0.6667, 0.1667, 0.1676], ["Ga", 0.8333, 0.5, 0.1676], ["Ga", 0.0, 0.8333, 0.1676], ["Ga", 1.0, 0.3333, 0.1676], ["N", 0.0, 0.5, 0.1813], ["N", 0.1667, 0.8333, 0.1813], ["N", 0.0, 0.0, 0.1813], ["N", 0.1667, 0.3333, 0.1813], ["N", 0.3333, 0.6667, 0.1813], ["N", 0.3333, 0.1667, 0.1813], ["N", 0.5, 0.5, 0.1813], ["N", 0.6667, 0.8333, 0.1813], ["N", 0.5, 0.0, 0.1813], ["N", 0.6667, 0.3333, 0.1813], ["N", 0.8333, 0.6667, 0.1813], ["N", 0.8333, 0.1667, 0.1813], ["Ga", 0.0, 0.5, 0.2234], ["Ga", 0.1667, 0.8333, 0.2234], ["Ga", 0.0, 0.0, 0.2234], ["Ga", 0.1667, 0.3333, 0.2234], ["Ga", 0.3333, 0.6667, 0.2234], ["Ga", 0.3333, 0.1667, 0.2234], ["Ga", 0.5, 0.5, 0.2234], ["Ga", 0.6667, 0.8333, 0.2234], ["Ga", 0.5, 0.0, 0.2234], ["Ga", 0.6667, 0.3333, 0.2234], ["Ga", 0.8333, 0.6667, 0.2234], ["Ga", 0.8333, 0.1667, 0.2234], ["N", 0.1667, 0.6667, 0.2372], ["N", 0.3333, 1.0, 0.2372], ["N", 0.1667, 0.1667, 0.2372], ["N", 0.3333, 0.5, 0.2372], ["N", 0.5, 0.8333, 0.2372], ["N", 0.5, 0.3333, 0.2372], ["N", 0.6667, 0.6667, 0.2372], ["N", 0.8333, 1.0, 0.2372], ["N", 0.6667, 0.1667, 0.2372], ["N", 0.8333, 0.5, 0.2372], ["N", 0.0, 0.8333, 0.2372], ["N", 1.0, 0.3333, 0.2372], ["H", 0.3333, 1.0, 0.2591], ["H", 0.1667, 0.1667, 0.2591], ["H", 0.3333, 0.5, 0.2591], ["H", 0.5, 0.8333, 0.2591], ["H", 0.6667, 0.6667, 0.2591], ["H", 0.6667, 0.1667, 0.2591], ["H", 0.8333, 0.5, 0.2591], ["H", 0.0, 0.8333, 0.2591], ["H", 1.0, 0.3333, 0.2591], ["N", 0.0859, 0.7781, 0.6444], ["Ti", 0.445, 0.4847, 0.6745], ["O", 0.4743, 0.2854, 0.8456], ["O", 0.451, 0.8531, 0.8594], ["O", 0.3664, 0.557, 0.7206], ["O", 0.8014, 0.3802, 0.9051], ["O", 0.7407, 0.2942, 0.7381], ["O", 0.7483, 0.8966, 0.6965], ["O", 0.2962, 0.8859, 0.6777], ["O", 0.3342, 0.7625, 0.6396], ["O", 0.5142, 0.2409, 0.7833], ["O", 0.7808, 0.0001, 0.858], ["O", 0.4126, 0.7044, 0.811], ["Ti", 0.5869, 0.7262, 0.9269], ["O", 0.9739, 0.6545, 0.9171], ["Ti", 0.6133, 0.3191, 0.8757], ["O", 0.8883, 0.1369, 0.711], ["O", 0.504, 0.4651, 0.6406], ["Ti", 0.864, 0.3818, 0.7731], ["O", 0.6359, 0.0688, 0.6892], ["O", 0.2293, 0.1782, 0.8796], ["Ti", 0.0963, 0.6529, 0.884], ["O", 0.6606, 0.3299, 0.9585], ["O", 0.7544, 0.7462, 0.9171], ["Ti", 0.1354, 0.43, 0.6668], ["Ti", 0.0909, 0.3217, 0.7944], ["Ti", 0.8145, 0.0652, 0.7736], ["O", 0.0438, 0.9237, 0.905], ["O", 0.5401, 0.058, 0.6408], ["O", 0.5699, 0.8606, 0.9077], ["O", 0.6996, 0.7443, 0.8368], ["Ti", 0.6797, 0.0297, 0.8851], ["Si", 0.9085, 0.317, 0.8983], ["O", 0.1577, 0.1063, 0.7326], ["Si", 0.7223, 0.0188, 0.7098], ["O", 0.5127, 0.2857, 0.9075], ["O", 0.5164, 0.616, 0.7671], ["Ti", 0.5634, 0.6979, 0.8016], ["O", 0.8877, 0.9748, 0.7518], ["Ti", 0.462, 0.9143, 0.668], ["N", 0.2265, 0.615, 0.8601], ["Ti", 0.1581, 0.6058, 0.7722], ["O", 0.3752, 0.3521, 0.7519], ["Ti", 0.3098, 0.8642, 0.9409], ["O", 0.9536, 0.5738, 0.8574], ["O", 0.4285, 0.103, 0.7368], ["Ti", 0.6069, 0.3718, 0.8097], ["Ti", 0.926, 0.8025, 0.9326], ["O", 0.8268, 0.1557, 0.9092], ["Ti", 0.7367, 0.2281, 0.6616], ["N", 0.0096, 0.4313, 0.8044], ["Ti", 0.1405, 0.9107, 0.8101], ["O", 0.3261, 0.2979, 0.6844], ["O", 0.3956, 0.5814, 0.9214], ["Ti", 0.2033, 0.9974, 0.8859], ["O", 0.1629, 0.8432, 0.9618], ["O", 0.326, 0.5401, 0.663], ["O", 0.7011, 0.8884, 0.7959], ["O", 0.2409, 0.0282, 0.8411], ["Si", 0.1905, 0.7197, 0.6599], ["O", 0.6091, 0.1394, 0.8785], ["O", 0.7772, 0.4692, 0.7915], ["O", 0.0732, 0.06, 0.6757], ["Ti", 0.3023, 0.7563, 0.8329], ["Ti", 0.8496, 0.4971, 0.9393], ["O", 0.6186, 0.823, 0.6454], ["Si", 0.3268, 0.681, 0.7134], ["O", 0.2219, 0.0467, 0.7835], ["O", 0.0609, 0.4379, 0.9107], ["N", 0.1371, 0.2884, 0.6442], ["O", 0.9724, 0.8926, 0.8215], ["O", 0.9445, 0.9239, 0.9611], ["Ti", 0.3899, 0.697, 0.8823], ["O", 0.294, 0.6843, 0.9627], ["O", 0.8857, 0.3551, 0.6856], ["Ti", 0.8351, 0.9382, 0.8269], ["O", 0.8261, 0.6322, 0.9609], ["Ti", 0.9037, 0.4196, 0.8378], ["O", 0.2696, 0.1266, 0.6397], ["O", 0.4663, 0.8033, 0.6985], ["O", 0.8371, 0.7997, 0.6522], ["O", 0.1909, 0.634, 0.6902], ["Ti", 0.0142, 0.869, 0.6688], ["Si", 0.6982, 0.7824, 0.6701], ["Ti", 0.3223, 0.1645, 0.7537], ["O", 0.9552, 0.2517, 0.761], ["O", 0.6029, 0.7661, 0.9637], ["O", 0.5503, 0.515, 0.8194], ["O", 0.327, 0.009, 0.9148], ["Si", 0.3681, 0.4946, 0.7529], ["O", 0.3621, 0.2006, 0.9619], ["Si", 0.606, 0.5914, 0.8521], ["O", 0.2844, 0.7183, 0.7441], ["Ti", 0.2212, 0.531, 0.9366], ["O", 0.9283, 0.3127, 0.8637], ["O", 0.4902, 0.6086, 0.8701], ["O", 0.9759, 0.842, 0.7057], ["Ti", 0.2835, 0.214, 0.8432], ["O", 0.711, 0.3295, 0.8371], ["O", 0.9658, 0.4752, 0.9621], ["O", 0.2024, 0.2868, 0.8205], ["Ti", 0.4799, 0.1774, 0.9403], ["O", 0.0875, 0.5427, 0.6426], ["N", 0.1792, 0.7616, 0.8033], ["Ti", 0.959, 0.341, 0.7198], ["O", 0.1857, 0.3952, 0.9616], ["O", 0.9284, 0.1126, 0.8061], ["Si", 0.2086, 0.1991, 0.6609], ["O", 0.2619, 0.7155, 0.9117], ["O", 0.7162, 0.1683, 0.7857], ["Ti", 0.5987, 0.149, 0.7544], ["O", 0.8335, 0.1754, 0.6405], ["N", 0.4721, 0.0082, 0.9583], ["O", 0.1185, 0.3718, 0.7046], ["N", 0.2282, 0.4723, 0.7729], ["O", 0.7006, 0.3455, 0.6422], ["O", 0.6161, 0.634, 0.6858], ["N", 0.0027, 0.5016, 0.7479], ["Ti", 0.9874, 0.0141, 0.719], ["O", 0.6569, 0.009, 0.7421], ["O", 0.6711, 0.5146, 0.8703], ["O", 0.1732, 0.8231, 0.8698]]}, "structure_after_r2scan": {"lattice_angstrom": [[9.567, 5.524, 0.0], [-9.567, 5.524, 0.0], [0.0, 0.0, 46.494]], "sites_fractional": [["Ga", 0.01, 0.5086, 0.6053], ["Ga", 0.165, 0.8324, 0.6059], ["Ga", 0.0054, 0.0097, 0.5971], ["Ga", 0.1641, 0.3313, 0.6051], ["Ga", 0.3356, 0.6747, 0.6029], ["Ga", 0.3309, 0.1638, 0.6027], ["Ga", 0.4966, 0.4936, 0.603], ["Ga", 0.6618, 0.8334, 0.6048], ["Ga", 0.5058, 0.0082, 0.6028], ["Ga", 0.6695, 0.3357, 0.6046], ["Ga", 0.834, 0.6777, 0.6055], ["Ga", 0.8346, 0.1708, 0.601], ["N", 0.1687, 0.6717, 0.5887], ["N", 0.3319, 0.9965, 0.5902], ["N", 0.1698, 0.1736, 0.5871], ["N", 0.3321, 0.503, 0.5912], ["N", 0.5038, 0.839, 0.589], ["N", 0.5007, 0.328, 0.5891], ["N", 0.6651, 0.667, 0.5909], ["N", 0.8317, 0.9983, 0.5899], ["N", 0.6703, 0.173, 0.5878], ["N", 0.8394, 0.5112, 0.5927], ["N", 0.0005, 0.8385, 0.5904], ["N", 0.0025, 0.3396, 0.5897], ["Ga", 0.1667, 0.6672, 0.5477], ["Ga", 0.3329, 0.9987, 0.5483], ["Ga", 0.1686, 0.1693, 0.5461], ["Ga", 0.3326, 0.5004, 0.5485], ["Ga", 0.5003, 0.8342, 0.5477], ["Ga", 0.5005, 0.332, 0.5477], ["Ga", 0.6666, 0.6667, 0.5484], ["Ga", 0.8313, 0.9992, 0.5472], ["Ga", 0.6664, 0.1676, 0.5471], ["Ga", 0.8346, 0.5014, 0.5491], ["Ga", 0.0005, 0.8324, 0.5476], ["Ga", 0.0013, 0.3353, 0.548], ["N", 0.0, 0.5, 0.5338], ["N", 0.1667, 0.8333, 0.5338], ["N", 0.0, 0.0, 0.5338], ["N", 0.1667, 0.3333, 0.5338], ["N", 0.3333, 0.6667, 0.5338], ["N", 0.3333, 0.1667, 0.5338], ["N", 0.5, 0.5, 0.5338], ["N", 0.6667, 0.8333, 0.5338], ["N", 0.5, 0.0, 0.5338], ["N", 0.6667, 0.3333, 0.5338], ["N", 0.8333, 0.6667, 0.5338], ["N", 0.8333, 0.1667, 0.5338], ["Ga", 0.0, 0.5, 0.4918], ["Ga", 0.1667, 0.8333, 0.4918], ["Ga", 0.0, 0.0, 0.4918], ["Ga", 0.1667, 0.3333, 0.4918], ["Ga", 0.3333, 0.6667, 0.4918], ["Ga", 0.3333, 0.1667, 0.4918], ["Ga", 0.5, 0.5, 0.4918], ["Ga", 0.6667, 0.8333, 0.4918], ["Ga", 0.5, 0.0, 0.4918], ["Ga", 0.6667, 0.3333, 0.4918], ["Ga", 0.8333, 0.6667, 0.4918], ["Ga", 0.8333, 0.1667, 0.4918], ["N", 0.1667, 0.6667, 0.478], ["N", 0.3333, 1.0, 0.478], ["N", 0.1667, 0.1667, 0.478], ["N", 0.3333, 0.5, 0.478], ["N", 0.5, 0.8333, 0.478], ["N", 0.5, 0.3333, 0.478], ["N", 0.6667, 0.6667, 0.478], ["N", 0.8333, 1.0, 0.478], ["N", 0.6667, 0.1667, 0.478], ["N", 0.8333, 0.5, 0.478], ["N", 0.0, 0.8333, 0.478], ["N", 1.0, 0.3333, 0.478], ["Ga", 0.1667, 0.6667, 0.4359], ["Ga", 0.3333, 1.0, 0.4359], ["Ga", 0.1667, 0.1667, 0.4359], ["Ga", 0.3333, 0.5, 0.4359], ["Ga", 0.5, 0.8333, 0.4359], ["Ga", 0.5, 0.3333, 0.4359], ["Ga", 0.6667, 0.6667, 0.4359], ["Ga", 0.8333, 1.0, 0.4359], ["Ga", 0.6667, 0.1667, 0.4359], ["Ga", 0.8333, 0.5, 0.4359], ["Ga", 0.0, 0.8333, 0.4359], ["Ga", 1.0, 0.3333, 0.4359], ["N", 0.0, 0.5, 0.4221], ["N", 0.1667, 0.8333, 0.4221], ["N", 0.0, 0.0, 0.4221], ["N", 0.1667, 0.3333, 0.4221], ["N", 0.3333, 0.6667, 0.4221], ["N", 0.3333, 0.1667, 0.4221], ["N", 0.5, 0.5, 0.4221], ["N", 0.6667, 0.8333, 0.4221], ["N", 0.5, 0.0, 0.4221], ["N", 0.6667, 0.3333, 0.4221], ["N", 0.8333, 0.6667, 0.4221], ["N", 0.8333, 0.1667, 0.4221], ["Ga", 0.0, 0.5, 0.38], ["Ga", 0.1667, 0.8333, 0.38], ["Ga", 0.0, 0.0, 0.38], ["Ga", 0.1667, 0.3333, 0.38], ["Ga", 0.3333, 0.6667, 0.38], ["Ga", 0.3333, 0.1667, 0.38], ["Ga", 0.5, 0.5, 0.38], ["Ga", 0.6667, 0.8333, 0.38], ["Ga", 0.5, 0.0, 0.38], ["Ga", 0.6667, 0.3333, 0.38], ["Ga", 0.8333, 0.6667, 0.38], ["Ga", 0.8333, 0.1667, 0.38], ["N", 0.1667, 0.6667, 0.3663], ["N", 0.3333, 1.0, 0.3663], ["N", 0.1667, 0.1667, 0.3663], ["N", 0.3333, 0.5, 0.3663], ["N", 0.5, 0.8333, 0.3663], ["N", 0.5, 0.3333, 0.3663], ["N", 0.6667, 0.6667, 0.3663], ["N", 0.8333, 1.0, 0.3663], ["N", 0.6667, 0.1667, 0.3663], ["N", 0.8333, 0.5, 0.3663], ["N", 0.0, 0.8333, 0.3663], ["N", 1.0, 0.3333, 0.3663], ["H", 0.3333, 1.0, 0.3443], ["H", 0.1667, 0.1667, 0.3443], ["H", 0.3333, 0.5, 0.3443], ["H", 0.5, 0.8333, 0.3443], ["H", 0.6667, 0.6667, 0.3443], ["H", 0.6667, 0.1667, 0.3443], ["H", 0.8333, 0.5, 0.3443], ["H", 0.0, 0.8333, 0.3443], ["H", 1.0, 0.3333, 0.3443], ["Ga", 0.9983, 0.497, 0.0008], ["Ga", 0.1652, 0.8308, 1.0], ["Ga", 0.9959, 0.9873, 0.9971], ["Ga", 0.1694, 0.3332, 0.9985], ["Ga", 0.3316, 0.6675, 0.0009], ["Ga", 0.3321, 0.1627, 0.9992], ["Ga", 0.5015, 0.4997, 0.0065], ["Ga", 0.6612, 0.8265, 0.9997], ["Ga", 0.4959, 0.9958, 0.9978], ["Ga", 0.6673, 0.3319, 0.998], ["Ga", 0.8355, 0.6608, 0.9996], ["Ga", 0.8323, 0.1646, 0.006], ["N", 0.1629, 0.6628, 0.0147], ["N", 0.3318, 0.9984, 0.0142], ["N", 0.1619, 0.1615, 0.0114], ["N", 0.3345, 0.5005, 0.0144], ["N", 0.4993, 0.8329, 0.0141], ["N", 0.5005, 0.3316, 0.0138], ["N", 0.6708, 0.665, 0.0144], ["N", 0.8312, 0.9952, 0.0123], ["N", 0.6644, 0.1638, 0.0133], ["N", 0.8303, 0.4932, 0.0146], ["N", 0.9983, 0.8274, 0.0144], ["N", 0.002, 0.33, 0.0139], ["Ga", 0.1659, 0.667, 0.0559], ["Ga", 0.3329, 0.9993, 0.0555], ["Ga", 0.1658, 0.1654, 0.0544], ["Ga", 0.3324, 0.5005, 0.0565], ["Ga", 0.4997, 0.8341, 0.0555], ["Ga", 0.5003, 0.3316, 0.0561], ["Ga", 0.6691, 0.6676, 0.0564], ["Ga", 0.8336, 0.9979, 0.0557], ["Ga", 0.6643, 0.1661, 0.0558], ["Ga", 0.8326, 0.4993, 0.0557], ["Ga", 0.0003, 0.8324, 0.0556], ["Ga", 0.0017, 0.3345, 0.0563], ["N", 0.0, 0.5, 0.0696], ["N", 0.1667, 0.8333, 0.0696], ["N", 0.0, 0.0, 0.0696], ["N", 0.1667, 0.3333, 0.0696], ["N", 0.3333, 0.6667, 0.0696], ["N", 0.3333, 0.1667, 0.0696], ["N", 0.5, 0.5, 0.0696], ["N", 0.6667, 0.8333, 0.0696], ["N", 0.5, 0.0, 0.0696], ["N", 0.6667, 0.3333, 0.0696], ["N", 0.8333, 0.6667, 0.0696], ["N", 0.8333, 0.1667, 0.0696], ["Ga", 0.0, 0.5, 0.1117], ["Ga", 0.1667, 0.8333, 0.1117], ["Ga", 0.0, 0.0, 0.1117], ["Ga", 0.1667, 0.3333, 0.1117], ["Ga", 0.3333, 0.6667, 0.1117], ["Ga", 0.3333, 0.1667, 0.1117], ["Ga", 0.5, 0.5, 0.1117], ["Ga", 0.6667, 0.8333, 0.1117], ["Ga", 0.5, 0.0, 0.1117], ["Ga", 0.6667, 0.3333, 0.1117], ["Ga", 0.8333, 0.6667, 0.1117], ["Ga", 0.8333, 0.1667, 0.1117], ["N", 0.1667, 0.6667, 0.1255], ["N", 0.3333, 1.0, 0.1255], ["N", 0.1667, 0.1667, 0.1255], ["N", 0.3333, 0.5, 0.1255], ["N", 0.5, 0.8333, 0.1255], ["N", 0.5, 0.3333, 0.1255], ["N", 0.6667, 0.6667, 0.1255], ["N", 0.8333, 1.0, 0.1255], ["N", 0.6667, 0.1667, 0.1255], ["N", 0.8333, 0.5, 0.1255], ["N", 0.0, 0.8333, 0.1255], ["N", 1.0, 0.3333, 0.1255], ["Ga", 0.1667, 0.6667, 0.1676], ["Ga", 0.3333, 1.0, 0.1676], ["Ga", 0.1667, 0.1667, 0.1676], ["Ga", 0.3333, 0.5, 0.1676], ["Ga", 0.5, 0.8333, 0.1676], ["Ga", 0.5, 0.3333, 0.1676], ["Ga", 0.6667, 0.6667, 0.1676], ["Ga", 0.8333, 1.0, 0.1676], ["Ga", 0.6667, 0.1667, 0.1676], ["Ga", 0.8333, 0.5, 0.1676], ["Ga", 0.0, 0.8333, 0.1676], ["Ga", 1.0, 0.3333, 0.1676], ["N", 0.0, 0.5, 0.1813], ["N", 0.1667, 0.8333, 0.1813], ["N", 0.0, 0.0, 0.1813], ["N", 0.1667, 0.3333, 0.1813], ["N", 0.3333, 0.6667, 0.1813], ["N", 0.3333, 0.1667, 0.1813], ["N", 0.5, 0.5, 0.1813], ["N", 0.6667, 0.8333, 0.1813], ["N", 0.5, 0.0, 0.1813], ["N", 0.6667, 0.3333, 0.1813], ["N", 0.8333, 0.6667, 0.1813], ["N", 0.8333, 0.1667, 0.1813], ["Ga", 0.0, 0.5, 0.2234], ["Ga", 0.1667, 0.8333, 0.2234], ["Ga", 0.0, 0.0, 0.2234], ["Ga", 0.1667, 0.3333, 0.2234], ["Ga", 0.3333, 0.6667, 0.2234], ["Ga", 0.3333, 0.1667, 0.2234], ["Ga", 0.5, 0.5, 0.2234], ["Ga", 0.6667, 0.8333, 0.2234], ["Ga", 0.5, 0.0, 0.2234], ["Ga", 0.6667, 0.3333, 0.2234], ["Ga", 0.8333, 0.6667, 0.2234], ["Ga", 0.8333, 0.1667, 0.2234], ["N", 0.1667, 0.6667, 0.2372], ["N", 0.3333, 1.0, 0.2372], ["N", 0.1667, 0.1667, 0.2372], ["N", 0.3333, 0.5, 0.2372], ["N", 0.5, 0.8333, 0.2372], ["N", 0.5, 0.3333, 0.2372], ["N", 0.6667, 0.6667, 0.2372], ["N", 0.8333, 1.0, 0.2372], ["N", 0.6667, 0.1667, 0.2372], ["N", 0.8333, 0.5, 0.2372], ["N", 0.0, 0.8333, 0.2372], ["N", 1.0, 0.3333, 0.2372], ["H", 0.3333, 1.0, 0.2591], ["H", 0.1667, 0.1667, 0.2591], ["H", 0.3333, 0.5, 0.2591], ["H", 0.5, 0.8333, 0.2591], ["H", 0.6667, 0.6667, 0.2591], ["H", 0.6667, 0.1667, 0.2591], ["H", 0.8333, 0.5, 0.2591], ["H", 0.0, 0.8333, 0.2591], ["H", 1.0, 0.3333, 0.2591], ["N", 0.0988, 0.7702, 0.6445], ["Ti", 0.437, 0.4612, 0.6744], ["O", 0.4924, 0.2535, 0.8448], ["O", 0.4617, 0.8304, 0.8559], ["O", 0.3776, 0.5321, 0.7193], ["O", 0.8183, 0.3648, 0.9061], ["O", 0.7533, 0.2643, 0.7371], ["O", 0.7598, 0.8752, 0.6937], ["O", 0.3069, 0.8678, 0.678], ["O", 0.3404, 0.7457, 0.6397], ["O", 0.5256, 0.2133, 0.7825], ["O", 0.8102, 0.9782, 0.8591], ["O", 0.425, 0.6653, 0.8086], ["Ti", 0.605, 0.7198, 0.9265], ["O", 0.9831, 0.6431, 0.9173], ["Ti", 0.6296, 0.2934, 0.8744], ["O", 0.8969, 0.112, 0.7106], ["O", 0.4897, 0.4384, 0.6395], ["Ti", 0.8726, 0.3537, 0.7737], ["O", 0.6473, 0.0471, 0.6885], ["O", 0.2449, 0.1659, 0.8782], ["Ti", 0.1098, 0.6363, 0.8841], ["O", 0.664, 0.32, 0.9585], ["O", 0.7687, 0.7331, 0.9165], ["Ti", 0.1211, 0.4081, 0.6678], ["Ti", 0.1024, 0.2946, 0.7931], ["Ti", 0.8211, 0.0345, 0.7738], ["O", 0.0523, 0.9161, 0.9051], ["O", 0.5434, 0.0437, 0.6411], ["O", 0.5929, 0.853, 0.906], ["O", 0.7151, 0.7156, 0.8358], ["Ti", 0.7212, 0.0229, 0.8865], ["Si", 0.9297, 0.3072, 0.9001], ["O", 0.1661, 0.0726, 0.7308], ["Si", 0.7316, 0.9937, 0.7089], ["O", 0.5256, 0.2605, 0.906], ["O", 0.5302, 0.5815, 0.7657], ["Ti", 0.5801, 0.6653, 0.8], ["O", 0.8921, 0.9454, 0.7505], ["Ti", 0.4718, 0.8961, 0.6677], ["N", 0.2403, 0.5947, 0.8599], ["Ti", 0.1685, 0.5791, 0.7712], ["O", 0.3812, 0.3214, 0.7493], ["Ti", 0.3168, 0.853, 0.9402], ["O", 0.9692, 0.5523, 0.8576], ["O", 0.4408, 0.0773, 0.7354], ["Ti", 0.6193, 0.3439, 0.809], ["Ti", 0.9404, 0.795, 0.9331], ["O", 0.8585, 0.1479, 0.9122], ["Ti", 0.7425, 0.2127, 0.662], ["N", 0.0216, 0.4049, 0.8039], ["Ti", 0.1547, 0.8849, 0.8095], ["O", 0.3195, 0.2708, 0.6829], ["O", 0.4151, 0.5729, 0.9215], ["Ti", 0.2107, 0.9828, 0.8856], ["O", 0.1655, 0.8314, 0.9606], ["O", 0.3199, 0.5157, 0.6632], ["O", 0.7132, 0.8598, 0.7957], ["O", 0.2503, 0.0075, 0.8405], ["Si", 0.1987, 0.7057, 0.6602], ["O", 0.641, 0.1223, 0.878], ["O", 0.7839, 0.4428, 0.7894], ["O", 0.0616, 0.0392, 0.6749], ["Ti", 0.3209, 0.7231, 0.8297], ["Ti", 0.8581, 0.4883, 0.9389], ["O", 0.6222, 0.8121, 0.6442], ["Si", 0.3358, 0.6559, 0.7123], ["O", 0.2337, 0.0165, 0.7822], ["O", 0.0809, 0.4362, 0.911], ["N", 0.1284, 0.2722, 0.6439], ["O", 0.9841, 0.8634, 0.8197], ["O", 0.9533, 0.9185, 0.9609], ["Ti", 0.4064, 0.6851, 0.881], ["O", 0.3036, 0.6773, 0.9626], ["O", 0.9064, 0.3363, 0.6841], ["Ti", 0.8496, 0.91, 0.8266], ["O", 0.8345, 0.6239, 0.961], ["Ti", 0.9246, 0.3966, 0.8387], ["O", 0.2453, 0.0996, 0.6374], ["O", 0.4747, 0.7791, 0.6973], ["O", 0.8331, 0.7694, 0.6472], ["O", 0.1971, 0.6154, 0.6901], ["Ti", 0.0142, 0.8514, 0.6664], ["Si", 0.6987, 0.7602, 0.6674], ["Ti", 0.3306, 0.1342, 0.7521], ["O", 0.9636, 0.2242, 0.7607], ["O", 0.6175, 0.7644, 0.9632], ["O", 0.5596, 0.4854, 0.8195], ["O", 0.335, 0.9949, 0.9145], ["Si", 0.3788, 0.4661, 0.7515], ["O", 0.3668, 0.1901, 0.9609], ["Si", 0.6176, 0.5664, 0.8521], ["O", 0.2939, 0.6908, 0.7432], ["Ti", 0.2427, 0.5267, 0.9363], ["O", 0.9461, 0.291, 0.8657], ["O", 0.5061, 0.5923, 0.8697], ["O", 0.9793, 0.8153, 0.7027], ["Ti", 0.301, 0.194, 0.8419], ["O", 0.7335, 0.3101, 0.8362], ["O", 0.9704, 0.4639, 0.9622], ["O", 0.2179, 0.2597, 0.8179], ["Ti", 0.4878, 0.1661, 0.9402], ["O", 0.0899, 0.5327, 0.6426], ["N", 0.195, 0.7365, 0.8028], ["Ti", 0.9643, 0.3137, 0.7207], ["O", 0.1996, 0.3881, 0.9612], ["O", 0.9394, 0.0839, 0.8054], ["Si", 0.1967, 0.1791, 0.6602], ["O", 0.2815, 0.7073, 0.911], ["O", 0.7246, 0.1389, 0.7853], ["Ti", 0.6086, 0.1215, 0.7538], ["O", 0.8322, 0.1587, 0.6397], ["N", 0.4789, 0.9963, 0.9579], ["O", 0.1262, 0.3538, 0.7052], ["N", 0.2385, 0.4453, 0.7711], ["O", 0.7064, 0.3305, 0.6427], ["O", 0.6166, 0.6121, 0.6824], ["N", 0.009, 0.4757, 0.7479], ["Ti", 0.9933, 0.9863, 0.7183], ["O", 0.6652, 0.9803, 0.7411], ["O", 0.682, 0.4878, 0.8699], ["O", 0.1748, 0.8066, 0.8718]]}, "definitions": "The barrier for holes is the channel's valence edge less the insulator's, and that for electrons is the insulator's conduction edge less the channel's. By our own rule, the glass's valence edge passes over one filled level for every 20 anions, which in oxides usually puts it 0.2 to 0.7 eV under the highest, and with nitrogen can put it further. Its conduction edge passes over up to as many empty levels that are spread over fewer than ten atoms.", "notes_on_the_results": {"known_limit": "Against 12 measured cases on GaN and SiC, ten of this method's conduction edges were within about 0.8 eV, as often high as low. MgO's was about 3 eV too low, and that of an oxide of Al and Ti 1.5 eV too high. So a change in the barrier for electrons between insulators was no better than predicting none. "}, "run_times": ["r²SCAN and HSE06 on the channel's crystal (4 atoms): 11 s on 16 vCPUs (Intel Xeon).", "melt, quench and vibrations of the glass with PET-MAD, 6 runs (102 atoms): 1,655 to 2,467 s each on 4 vCPUs (AMD EPYC).", "r²SCAN relaxation of the glass in the DFT code, 6 runs (102 atoms): 143 to 379 s each on 16 vCPUs (AMD EPYC, Intel Xeon).", "levels of the glass in the DFT code, once with HSE06 and twice with dielectric-dependent PBE0, 6 runs (102 atoms): 258 to 703 s each on 16 vCPUs (AMD EPYC, Intel Xeon).", "melt and quench of the insulator on the channel with PET-MAD, 10 runs (290 atoms): 901 to 2,071 s each on 16 vCPUs (AMD EPYC, Intel Xeon).", "r²SCAN relaxation of the stack in the DFT code, 10 runs (380 atoms): 364 to 764 s each on 16 vCPUs (AMD EPYC)."]}